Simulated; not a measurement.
{"formula": "Ca2Ag", "space_group": "Pnma", "property": "electric field gradients and quadrupole couplings", "method": {"name": "r²SCAN", "program": "dft", "known_error": "In our tests on 74 crystals, 83 quadrupole couplings of various elements lay typically 10% from the measured ones, and within 25% four times in five, though small ones can be far off."}, "notes": ["The gradients are for atoms at rest. Vzz is the tensor's principal value of largest size. A coupling is the size of eQVzz/h, for the isotope's tabulated quadrupole moment Q (Stone, IAEA, INDC(NDS)-0833, 2021). A site's number counts its element's sites in the structure's order."], "caution": "Some of these results are doubtful; see the notes after them.", "values": {"sites": {"Ca1": {"Vzz_1e21_V_per_m2": 1.14, "asymmetry": 0.35, "Vzz_axis": "at 69° to its shortest bond (to Ag)", "isotope": "43Ca", "quadrupole_coupling_size_MHz": 1.12, "highest_NQR_line_MHz": 0.238}, "Ca2": {"Vzz_1e21_V_per_m2": 1.49, "asymmetry": 0.38, "Vzz_axis": "at 84° to its shortest bond (to Ag)", "isotope": "43Ca", "quadrupole_coupling_size_MHz": 1.47, "highest_NQR_line_MHz": 0.311}, "Ag": {"Vzz_1e21_V_per_m2": 4.34, "asymmetry": 0.15}}}, "structure": {"cell": {"a": 6.186, "b": 4.434, "c": 14.509}, "sites": [["Ca", "4c", 0.131, 0.25, 0.0956], ["Ca", "4c", 0.3659, 0.25, 0.8335], ["Ag", "4c", 0.1366, 0.25, 0.4813]], "relaxed_in": "r²SCAN", "starting_structure": "a guess, made by putting other elements into another crystal's structure, and relaxing or resizing it with learned potentials"}, "ground_state": {"method": "r²SCAN", "program": "dft", "energy_above_hull_meV_per_atom": 30, "magnetic_order": "none"}, "notes_on_the_results": {"notes": ["At Ag, a coarser mesh of k-points may change the gradient by up to a quarter, or by 0.04 × 10²¹ V/m² where it is small.", "The remaining notes are on the crystal's structure and ground state.", "Another structure of this formula, one from Alexandria in space group Pnma too but with its atoms arranged differently, lies 19 meV per atom below the crystal."]}, "run_times": {"this_property": ["r²SCAN single point with electric field gradients, 2 runs (12 atoms): 11 s (480 k-points) and 18 s (240 k-points) on 16 vCPUs."]}}